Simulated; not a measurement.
{"formula": "CrCmTeO6", "space_group": "P-31c", "property": "relaxed structure and formation energy", "method": {"name": "r²SCAN+U (U = 1 eV on Cr)", "program": "dft", "known_error": "On oxides and halides with a U in our tests, it missed measured formation enthalpies by 0.03 eV per atom and volumes by 1% on average."}, "notes": ["DFT took every step of the relaxation. No distortion of lower symmetry was looked for, except any that an order of spins or orbitals brings, so the crystal may be unstable against one.", "The values with spin–orbit coupling rest on a further run, with no atom moved and the spins started along c. All the others leave it out. With Pa to Cm we haven't tested the coupling's effect on the formation energy against measurement, and it can differ much between functionals and between programs.", "The hull is built from a list of measured and predicted phases of these elements, in the same method. Most of those were relaxed by a learned potential and then loosely by DFT, which in a few left the potential's cell as it was.", "The energies of the metals with a U, and of O₂, F₂ and Cl₂, each have a shift that is fitted to measured formation enthalpies.", "The density takes Cm's mass number as 247.", "Our list of phases has no other structure of this formula, so none was compared.", "Nearly all the compounds of Cm from which the hull is built are copies of like elements' compounds, so a missing competing phase is likelier than usual.", "Curium has no stable isotope, so this crystal is radioactive.", "In our tests on oxides, the gap in r²SCAN with a U missed measured ones by 0.5 eV on average, and was about as often too wide as too narrow.", "r²SCAN+U can choose the wrong magnetic order, or give one to a crystal that really has none."], "caution": "Some of these results are doubtful; see the notes after them.", "values": {"formation_energy_eV_per_atom": -2.321, "energy_above_hull_meV_per_atom": 0, "band_gap_eV": 2.78, "gap_is_direct": false, "least_direct_gap_eV": 3.16, "density_g_per_cm3": 7.47, "volume_Å3_per_atom": 12.91, "magnetic_order": "ferrimagnetic", "kind_of_order_is_decided_in_this_method": false, "net_moment_μB_per_formula_unit": 4.0, "formation_energy_with_spin_orbit_eV_per_atom": -2.303, "band_gap_with_spin_orbit_eV": 2.68, "dimensions_of_bonding": 3, "is_polar": false, "nearest_neighbours_Å": {"Te–O": 1.93, "Cr–O": 1.99, "Cm–O": 2.38}, "neighbours": {"Cr": "6 O at 1.99 Å [CrO₆ octahedron, angles 80 to 94°]", "Cm": "6 O at 2.38 Å [CmO₆ octahedron, angles 87 to 93°]", "Te": "6 O at 1.93 Å [TeO₆ octahedron, angles 83 to 94°]", "O": "1 Te at 1.93 Å, 1 Cr at 1.99 Å (Te–O–Cr 99°) and 1 Cm at 2.38 Å"}, "shortest_distances_of_other_pairs_Å": {"Cr–Cm": 3.9}, "lowest_mixture_of_other_formulas": [{"formula": "Cm2TeO6", "space_group": "P2_12_12_1", "share_of_atoms": 0.5, "formation_energy_eV_per_atom": -2.7, "structure_is_by_analogy": true}, {"formula": "Cr2TeO6", "space_group": "P4_2/mnm", "share_of_atoms": 0.5, "formation_energy_eV_per_atom": -1.906}], "energy_above_that_mixture_meV_per_atom": -18}, "structure": {"cell": {"a": 5.157, "c": 10.093}, "sites": [["Cr", "2c", "1/3", "2/3", 0.25], ["Cm", "2b", 0, 0, 0], ["Te", "2d", "2/3", "1/3", 0.25], ["O", "12i", 0.0089, 0.3717, 0.6434]], "relaxed_in": "r²SCAN+U (U = 1 eV on Cr)", "before_relaxation": {"source": "a guess, made by putting other elements into another crystal's structure, with its cell estimated from like compounds, by learned potentials and a fit to DFT's volumes", "space_group": "P-31c", "cell": {"a": 5.147, "c": 10.08}, "sites": [["Cr", "2c", "1/3", "2/3", 0.25], ["Cm", "2b", 0, 0, 0], ["Te", "2d", "2/3", "1/3", 0.25], ["O", "12i", 0.0102, 0.3699, 0.6419]]}}, "notes_on_the_results": {"notes": ["Through its 6 O, Cr shares edges with 3 Te, and corners with 6 Cm. Through its 6 O, Cm shares corners with 6 Cr and 6 Te. Through its 6 O, Te shares edges with 3 Cr, and corners with 6 Cm.", "The formation energy is relative to Cr's fitted energy, antiferromagnetic distorted double hcp Cm, trigonal Te and O₂'s fitted energy.", "The relaxed crystal is itself among the listed phases, one built by analogy with a form of SmCrTeO₆.", "The magnetic order is undecided, since the lowest states are too close to rank with confidence.", "The gap depends on the order: in r²SCAN+U and on the same k-points, another state, with opposed spins and no net moment, has a gap that is 0.13 eV wider.", "Occupations of the d shells' natural orbitals, out of 1 for each spin, with U = 1 eV on Cr: Cr, majority 0.98 × 3, 0.30 × 2 and minority 0.24 × 2, 0.09 × 2, 0.07.", "The band gap runs from the top of the valence bands at a point near k = (0.52, −0.26, 0.28) in the minority spin to the bottom of the conduction bands at Γ in the other. The least direct gap within one spin lies at Γ. Here k is in the reciprocal axes of the conventional cell."]}, "run_times": {"relaxation_and_ground_state": ["r²SCAN+U single point, 6 runs (18 atoms, spin-polarised): from 18 s (32 k-points, light settings) to 43 s (48 k-points) on 4 vCPUs (Intel Xeon), summing to 2.5 min.", "r²SCAN+U single point, 7 runs (spin-polarised): from 12 s (36 atoms, 16 k-points, light settings) to 51 s (36 atoms, 128 k-points) on 16 vCPUs, summing to 3.0 min.", "r²SCAN+U relaxation (18 atoms, 48 k-points, spin-polarised, 5 steps): 51 s on 16 vCPUs (Intel Xeon).", "r²SCAN+U single point with band energies, 2 runs (18 atoms, 256 k-points, spin-polarised): 15 s (bands at 15 k-points) and 33 s (bands at 35 k-points) on 16 vCPUs.", "r²SCAN+U single point with band energies (18 atoms, 32 k-points, bands at 12 k-points, spin-polarised): 45 s on 4 vCPUs (Intel Xeon).", "r²SCAN+U+SOC single point with band energies (18 atoms, 32 k-points, bands at 12 k-points): 68 s on 16 vCPUs (Intel Xeon).", "Together these used 1.8 vCPU-hours."]}}